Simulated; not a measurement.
{"formula": "NbNiGa", "space_group": "P6_3/mmc", "property": "Bader charges", "method": {"name": "r²SCAN, with Bader's analysis of the density", "program": "our DFT code", "known_error": "In our tests on over 100 crystals, our DFT code's and VASP's mean charges of an element differed by 0.01 e in the median, and by about 0.3 e at most, in perchlorates, where our DFT code's match a calculation with all the electrons."}, "notes": ["A Bader charge is not an oxidation state: in a salt it's usually smaller, and in an alloy it also counts how the atoms share the space.", "Our own script averages the atoms' charges, and gives any maximum of the density on a bond between two like atoms of a non-metal or metalloid to those atoms.", "Electrons between the atoms, as in an electride, count as an atom's unless the density has a maximum there."], "structure": {"cell": {"a": 4.204, "c": 5.555}, "sites": [["Nb", "2a", 0, 0, 0], ["Ni", "2c", "1/3", "2/3", 0.25], ["Ga", "2d", "1/3", "2/3", 0.75]], "relaxed_in": "r²SCAN", "starting_structure": "a calculated one from the Alexandria database"}, "values": {"mean_charges_e": {"Nb": 0.99, "Ni": -0.66, "Ga": -0.32}, "mean_basin_volumes_Å3": {"Nb": 14.2, "Ni": 13.8, "Ga": 14.5}}, "ground_state": {"method": "r²SCAN", "program": "our DFT code", "energy_above_hull_meV_per_atom": 75, "magnetic_order": "none"}, "notes_on_the_results": {"notes": ["The remaining notes are on the crystal's structure and ground state.", "The crystal lies 75 meV per atom above another structure of this formula, one from Alexandria in space group F-43m."]}, "run_times": {"this_property": ["Our DFT code, r²SCAN single point with Bader charges (6 atoms, 1,296 k-points): 21 s on 4 vCPUs (Intel Xeon)."]}}